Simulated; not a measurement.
{"formula": "KEuVO4", "space_group": "Cmcm", "property": "magnetocrystalline anisotropy and orbital moments", "method": {"name": "r²SCAN with spin–orbit coupling, by second variation with a local stand-in for r²SCAN's exchange–correlation kernel in the spins' response", "program": "dft", "known_error": "On insulators of Gd and Eu in our tests, the results that passed our checks missed the measured anisotropy by up to 0.4 meV for each such atom."}, "notes": ["The finest k-mesh has 1,440 points, with 128 empty bands and a smearing of 0.1 eV.", "The remaining notes are on the crystal's structure and ground state.", "r²SCAN can make the volume of a compound of divalent Eu 5% too small.", "r²SCAN puts europium's filled 4f states too high, so the real gap may be much wider than r²SCAN's.", "r²SCAN can choose the wrong magnetic order, or give one to a crystal that really has none."], "caution": "Some of these results are doubtful; see the notes after them.", "values": {"anisotropy_constant_MJ_per_m3": null}, "structure": {"cell": {"a": 5.922, "b": 9.813, "c": 7.727}, "sites": [["K", "4c", 0, 0.3145, 0.25], ["Eu", "4a", 0, 0, 0], ["V", "4c", 0, 0.6565, 0.25], ["O", "8f", 0, 0.2389, 0.5747], ["O", "8g", 0.2417, 0.5524, 0.25]], "relaxed_in": "r²SCAN", "starting_structure": "a calculated one from the Open Quantum Materials Database"}, "ground_state": {"method": "r²SCAN", "program": "dft", "energy_above_hull_meV_per_atom": 42, "magnetic_order": "ferromagnetic"}, "notes_on_the_results": {"notes": ["None of the figures below is given as a value, since in r²SCAN Eu's f shell has an orbital moment of 0.32 μB against its spin, so it isn't just half filled, and semilocal functionals misjudge f levels that lie so near the Fermi level.", "Spin–orbit coupling is added to the collinear state by second variation. In r²SCAN the spin moments within atomic spheres are Eu 6.58, V 0.16 μB. The net spin moment gives μ₀M = 0.73 T.", "The easiest direction comes out as a. Spins along c cost 1.91 meV per magnetic atom more, and along b, the hardest, 2.32. The barrier between the first two is K = 2.73 MJ/m³, to within about 0.45 from the k-points and their smearing.", "Orbital moments within atomic spheres, in second variation, with the spins along a and then along c, and positive where parallel to the atom's spin: Eu −0.315 and −0.268; V 0.007 and 0.003 μB.", "Nor is the anisotropy settled, since in the self-consistent runs with spin–orbit coupling it has next to no gap.", "The remaining notes are on the crystal's structure and ground state.", "The crystal lies 42 meV per atom above another structure of this formula, one built by analogy with a form of KSrVO₄, in space group P2_12_12_1."]}, "run_times": {"this_property": ["r²SCAN single point with force-theorem magnetic anisotropy, 2 runs (14 atoms, 180 k-points, spin-polarised): 25 s and 2.8 min (1,440-point k-mesh for the non-self-consistent bands) on 16 vCPUs.", "pymatgen, Ewald sums of magnetic dipoles: 1 s on 4 vCPUs (AMD EPYC).", "r²SCAN+SOC single point (14 atoms, 180 k-points): 3.1 min on 16 vCPUs (Intel Xeon).", "Together these used 1.7 vCPU-hours."]}}